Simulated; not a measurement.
{"formula": "PbTe", "space_group": "P6_3/mmc", "property": "effective masses", "method": {"name": "r²SCAN+rVV10 without spin–orbit coupling or phonons, as the bare bands' conductivity masses, averaged over each edge's carriers at 300 K", "program": "The DFT code and BoltzTraP2 26.3.1", "known_error": "In our tests on two lead chalcogenides, of whose gaps spin–orbit coupling takes much, masses without it were about four times the measured ones or more."}, "notes": ["A carrier's mass is the harmonic mean over directions.", "The distance to the next band is the least at one k-point, among the states within 0.1 eV of the edge.", "The remaining notes are on the crystal's structure and ground state.", "Without spin–orbit coupling, the gap in r²SCAN+rVV10 of a compound of Pb, Bi or Po can be far wider than the real one, as it is in PbTe and Bi₂Te₃.", "With spin–orbit coupling a gap in r²SCAN+rVV10 is usually too narrow, so it needn't be nearer the real one than the gap without."], "caution": "Some of these results are doubtful; see the notes after them.", "structure": {"cell": {"a": 4.503, "c": 7.903}, "sites": [["Pb", "2a", 0, 0, 0], ["Te", "2c", "1/3", "2/3", 0.25]], "relaxed_in": "r²SCAN+rVV10", "starting_structure": "a calculated one from the Materials Project"}, "values": {"electron_mass_mₑ": 0.2, "electron_masses_by_direction_mₑ": {"in the ab plane": 0.3, "along c": 0.12}, "electron_density_of_states_mass_mₑ": 0.97, "effective_density_of_conduction_states_at_300_K_per_cm3": 2.4e+19, "conduction_bottom_at": "H", "distance_to_the_next_conduction_band_eV": 0.0, "hole_mass_mₑ": 0.24, "hole_masses_by_direction_mₑ": {"in the ab plane": 0.39, "along c": 0.14}, "hole_density_of_states_mass_mₑ": 0.44, "effective_density_of_valence_states_at_300_K_per_cm3": 7.4e+18, "valence_top_at": "K", "distance_to_the_next_valence_band_eV": 1.2}, "measured": ["Measured on PbTe (halite, Fm-3m): electron mass 0.21 m_e (density-of-states).", "Measured on PbTe (Fm-3m): electron mass 0.22 m_e (mean value).", "Measured on PbTe (halite, Fm-3m): hole mass 0.2 m_e (300 K).", "Measured on PbTe (Fm-3m): hole mass 0.2 m_e (overall value).", "Measured on PbTe (halite, Fm-3m): hole mass 0.14 m_e (density-of-states).", "Measured on PbTe (Fm-3m): hole mass 0.3 m_e (polycrystal, 1e+20 carriers per cm³, 298 K, p-type, free-carrier optical mass, tentative value, two valence bands probably occupied, infrared reflectivity).", "Measured on PbTe (Fm-3m): hole mass 0.3 m_e (1e+20 carriers per cm³, 298 K, p-type, optical free-carrier effective mass, infrared reflectivity dispersion analysis)."], "ground_state": {"method": "r²SCAN+rVV10", "program": "dft", "energy_above_hull_meV_per_atom": 44, "magnetic_order": "none"}, "notes_on_the_results": {"notes": ["Spin–orbit coupling, which is left out, takes much of HSE06's gap, so the real masses may be far from these, and even several times lighter.", "Two bands meet at the conduction bottom, to within 5 meV.", "HSE06 puts the conduction bottom at Γ, so the electrons' masses may differ from these.", "With spin–orbit coupling HSE06 leaves little or no gap, so the real crystal may be a semimetal without these band edges.", "The remaining notes are on the crystal's structure and ground state.", "The crystal lies 44 meV per atom above another structure of this formula, a measured one (COD 9011358) in space group Fm-3m."]}, "run_times": {"this_property": ["r²SCAN+rVV10 single point with band energies, 4 runs (4 atoms, 196 k-points): from 9 s (bands at 48 k-points) to 15 s (bands at 251 k-points) on 4 vCPUs (AMD EPYC), summing to 49 s.", "r²SCAN+rVV10 single point with band energies, 2 runs (4 atoms, 196 k-points, bands at 320 k-points): 6 to 7 s each on 16 vCPUs (AMD EPYC).", "BoltzTraP2, band interpolation and Boltzmann transport (4 atoms, 3 bands, 672 irreducible k-points): 55 s on 4 vCPUs (AMD EPYC).", "Together these used 10 vCPU-minutes."]}}